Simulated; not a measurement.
{"case": "S in place of Ge or Si at the interface of Ge on Si(001)", "method": "The results below are calculated by density functional theory, and not measured. Each follows the name of its functional. The learned potential PET-MAD relaxed 161 starting structures. From its lowest, undistorted sites and displacements of the best, r²SCAN in our DFT code (PAW, 500 eV, Gaussian smearing of 0.1 eV) relaxed 34 to 0.02 eV/Å on a shifted 3×3 k-mesh, and gave the listed sites' values on 7×7. The cell keeps the clean superlattice's size. HSE06, also in our DFT code, ran on the whole cell at r²SCAN's structures. Its value is its difference from r²SCAN on 3×3, added to r²SCAN's. Taking that on 2×2 instead moves the energies and shifts that are given by up to 0.01 eV. Band edges are the bulk crystal's in the same functional, placed in the cell by the potential at its atoms. For the lower density, only each region's lowest site, and any undistorted rival of a distorted one, were relaxed again by r²SCAN in a wider cell, with spin where they had it and values on 4×4. The meshes leave a change of under about 0.03 eV between the densities unresolved. A site has spin only where a moment is given. Nothing has spin–orbit coupling.", "check_against_measurements": "Eight partition energies, of B, P and As between Si or Ge and SiGe and of Be and Zn at junctions on GaAs and InP, were compared with values worked out from measured concentrations, after scaling to the measured alloy where that differed. r²SCAN had the preferred side right in all eight and missed them by 0.05 eV (root mean square), and HSE06 by 0.07 eV, against 0.12 eV for guessing no preference. Arsenic was tested only against Ge, and the values on Si are means over two ordered alloys, of which that with 25% Ge gave P no preference. No measurement tested the segregation energies to the interface itself, the shifts, the offsets, any interstitial, any other dopant or host, or any other sort of junction.", "numerical_checks": "In 13 cases at such junctions, r²SCAN single points in VASP came within 0.02 eV of our DFT code's for one segregation energy each and any shift, and a finer k-mesh moved those by up to 0.02 eV. A longer search found no lower site for that energy. In eight more, with Li, Na, Cu, Br, Tl, Pb, Sc and Cd, r²SCAN in VASP came within 0.03 eV.", "limits": "This is one ordered interface at 0 K, with one dopant atom in each cell. It has no steps, dislocations, vacancies, clusters or second phases, which can dominate a real sample, and nothing tests whether so much of the dopant would dissolve.", "interface": "Calculated figures here are r²SCAN's, unless another method is named. The cell is a coherent (001) superlattice of 27 Å of Si and 29 Å of Ge, in the diamond structure, at r²SCAN's lattice constant of Si (a = 5.444 Å). The Ge is compressed by 4.1% in the plane. In r²SCAN the clean cell has a gap of only 0.17 eV on a k-mesh through Γ, so a small shift of the bands can move charge between the layers. The atoms and the period were relaxed in r²SCAN from the ideal lattice's sites. No intermixed or stepped interface was tried, and there are no dislocations.", "definitions": "The segregation energy is that of the cell with S on the lowest site found at the interface, less that with it on the lowest found in one side's interior, both in place of Ge or Si. It is negative where the dopant prefers the interface, which reaches from about 3.6 Å under the boundary to 2.9 Å over it. The boundary is the height at which Si, below, meets Ge. The energies in sites count from that lowest site at the interface. Every cell is neutral and has one dopant, so in an interior too the dopants form a sheet. Its carriers can pass to the other side, 1 to 2 nm away, so that reference isn't a bulk crystal's at a set Fermi level. The shift is the rise that the dopant gives to the bands of Ge against those of Si, from the electrostatic potential at each side's deep atoms, followed along its slope to the boundary. Only one of the cell's two interfaces is doped. An offset is the edge of Ge less that of Si. S was also tried as an interstitial, with DFT only where the potential put that near the lowest. Sites that replace different atoms are compared at the chemical potentials that the crystals Si and Ge set.", "warnings": ["Some of these results are doubtful; see the notes after them."], "dopant_density_in_1e14_per_cm2": 1.69, "segregation_energy_eV": {"from the interior of Si": {"r2SCAN": 0.01, "HSE06": 0.01}, "from the interior of Ge": {"r2SCAN": -0.09, "HSE06": 0.01}}, "band_offset_shift_eV": {"r2SCAN": null, "HSE06": null}, "lowest_site_at_the_interface": {"relaxed_in": "r2SCAN", "place": "the third atomic layer of Si", "sort": "in place of Si", "height_over_the_boundary_A": -3.4, "neighbours": "4 Si at 2.46 to 2.48 Å", "replaces_atom": 69}, "partition_energy_eV": {"inside Ge less inside Si": {"r2SCAN": 0.11, "HSE06": 0.0}}, "band_offsets_eV": {"r2SCAN": {"clean": {"valence": 0.81, "conduction": 0.32}}, "HSE06": {"clean": {"valence": 0.87, "conduction": 0.27}}}, "at_a_lower_density_in_r2SCAN": {"dopant_density_in_1e14_per_cm2": 0.84, "segregation_energy_eV": {"from the interior of Si": 0.01, "from the interior of Ge": -0.12}, "band_offset_shift_eV": null, "neighbours_at_the_interface": "4 Si at 2.46 to 2.47 Å"}, "sites": [{"relaxed_in": "r2SCAN", "place": "the interior of Si", "sort": "in place of Si", "height_over_the_boundary_A": -14.3, "neighbours": "4 Si at 2.47 Å", "replaces_atom": 37, "counts_as_the_interface": false, "energy_eV": {"r2SCAN": -0.01, "HSE06": -0.01}}, {"relaxed_in": "r2SCAN", "place": "the sixth atomic layer of Si", "sort": "in place of Si", "height_over_the_boundary_A": -7.5, "neighbours": "4 Si at 2.46 to 2.48 Å", "replaces_atom": 57, "counts_as_the_interface": false, "energy_eV": {"r2SCAN": -0.01}}, {"relaxed_in": "r2SCAN", "place": "the third atomic layer of Si", "sort": "in place of Si", "height_over_the_boundary_A": -3.4, "neighbours": "4 Si at 2.46 to 2.48 Å", "replaces_atom": 69, "counts_as_the_interface": true, "energy_eV": {"r2SCAN": 0.0, "HSE06": 0.0}, "band_offset_shift_eV": {"r2SCAN": null, "HSE06": null}}, {"relaxed_in": "r2SCAN", "place": "the second atomic layer of Si", "sort": "in place of Si", "height_over_the_boundary_A": -2.1, "neighbours": "4 Si at 2.46 to 2.47 Å", "replaces_atom": 73, "counts_as_the_interface": true, "energy_eV": {"r2SCAN": 0.09}, "band_offset_shift_eV": {"r2SCAN": null}}, {"relaxed_in": "r2SCAN", "place": "the second atomic layer of Ge", "sort": "in place of Ge", "height_over_the_boundary_A": 1.8, "neighbours": "2 Ge at 2.33 Å", "replaces_atom": 85, "counts_as_the_interface": true, "energy_eV": {"r2SCAN": 0.08, "HSE06": -0.01}, "band_offset_shift_eV": {"r2SCAN": null, "HSE06": null}}, {"relaxed_in": "r2SCAN", "place": "the second atomic layer of Ge", "sort": "in place of Ge", "height_over_the_boundary_A": 2.1, "neighbours": "4 Ge at 2.49 to 2.55 Å", "replaces_atom": 85, "counts_as_the_interface": true, "energy_eV": {"r2SCAN": 0.1}, "band_offset_shift_eV": {"r2SCAN": null}}, {"relaxed_in": "r2SCAN", "place": "the interior of Ge", "sort": "in place of Ge", "height_over_the_boundary_A": 13.2, "neighbours": "3 Ge at 2.33 to 2.49 Å", "replaces_atom": 117, "moved_off_that_site_A": 0.9, "counts_as_the_interface": false, "energy_eV": {"r2SCAN": 0.15}}, {"relaxed_in": "r2SCAN", "place": "the interior of Ge", "sort": "in place of Ge", "height_over_the_boundary_A": 14.2, "neighbours": "2 Ge at 2.31 Å", "replaces_atom": 117, "counts_as_the_interface": false, "energy_eV": {"r2SCAN": 0.09, "HSE06": -0.01}}], "change_in_an_electrons_potential_energy": {"about": "In r²SCAN, with the dopant on that lowest site: the median over the other atoms in slices of 4 Å, against the deep atoms of Si.", "height_over_the_boundary_A": [-26, -22, -18, -14, -10, -6, -2, 2, 7, 10, 14, 18, 22, 25, 28], "eV": [0.01, 0.02, 0.03, 0.02, -0.02, -0.14, -0.19, -0.12, -0.09, -0.07, -0.06, -0.04, -0.02, -0.01, 0.0]}, "why_null": ["For r²SCAN's shift, HSE06's shift, the lower density's shift and a shift in sites: the doped cell has a partly filled band or bent bands, so that the shift depends on where it's read."], "structures": {"about": "Cartesian positions in Å, both relaxed in r²SCAN. The doped one has the lowest site at the interface, and began from PET-MAD's relaxed structure. Atoms count from 1.", "cell": [[7.6995, 0.0, 0.0], [0.0, 7.6995, 0.0], [0.0, 0.0, 56.3538]], "boundary_z": 27.24, "clean": ["Si -0.001 0.001 0.698", "Si -0.001 3.850 0.698", "Si 3.849 0.000 0.698", "Si 3.849 3.850 0.699", "Si 1.924 0.000 2.054", "Si 1.924 3.850 2.054", "Si 5.774 0.000 2.054", "Si 5.774 3.850 2.054", "Si 1.924 1.925 3.415", "Si 1.924 5.775 3.416", "Si 5.774 1.925 3.415", "Si 5.774 5.775 3.416", "Si -0.001 1.925 4.776", "Si -0.001 5.775 4.776", "Si 3.849 1.925 4.776", "Si 3.849 5.775 4.776", "Si -0.001 0.000 6.136", "Si -0.001 3.850 6.136", "Si 3.849 0.000 6.137", "Si 3.849 3.850 6.136", "Si 1.924 0.000 7.497", "Si 1.924 3.850 7.497", "Si 5.774 0.001 7.497", "Si 5.774 3.850 7.497", "Si 1.924 1.925 8.858", "Si 1.924 5.775 8.857", "Si 5.774 1.926 8.857", "Si 5.774 5.775 8.857", "Si -0.001 1.925 10.218", "Si -0.001 5.775 10.218", "Si 3.849 1.925 10.218", "Si 3.849 5.775 10.218", "Si -0.001 0.000 11.578", "Si -0.001 3.850 11.578", "Si 3.849 0.000 11.578", "Si 3.849 3.850 11.578", "Si 1.924 0.000 12.939", "Si 1.924 3.850 12.939", "Si 5.774 0.000 12.939", "Si 5.774 3.850 12.939", "Si 1.924 1.925 14.299", "Si 1.924 5.775 14.299", "Si 5.774 1.925 14.299", "Si 5.774 5.775 14.299", "Si -0.001 1.925 15.660", "Si -0.001 5.774 15.660", "Si 3.849 1.925 15.660", "Si 3.849 5.775 15.660", "Si -0.001 0.000 17.020", "Si -0.001 3.850 17.020", "Si 3.849 0.000 17.020", "Si 3.849 3.850 17.020", "Si 1.924 0.000 18.381", "Si 1.924 3.850 18.381", "Si 5.774 0.000 18.381", "Si 5.774 3.850 18.381", "Si 1.925 1.925 19.741", "Si 1.924 5.775 19.741", "Si 5.774 1.925 19.741", "Si 5.774 5.775 19.741", "Si 0.000 1.924 21.102", "Si -0.001 5.774 21.102", "Si 3.850 1.924 21.102", "Si 3.849 5.774 21.101", "Si -0.001 -0.001 22.462", "Si -0.001 3.849 22.462", "Si 3.849 -0.001 22.462", "Si 3.849 3.849 22.462", "Si 1.924 -0.001 23.822", "Si 1.924 3.849 23.823", "Si 5.773 0.000 23.822", "Si 5.774 3.849 23.823", "Si 1.924 1.924 25.184", "Si 1.925 5.774 25.184", "Si 5.774 1.924 25.184", "Si 5.774 5.774 25.184", "Si -0.001 1.924 26.540", "Si 0.000 5.774 26.540", "Si 3.849 1.924 26.540", "Si 3.849 5.774 26.540", "Ge -0.002 -0.001 27.943", "Ge -0.001 3.849 27.943", "Ge 3.848 -0.001 27.943", "Ge 3.849 3.849 27.943", "Ge 1.923 0.000 29.405", "Ge 1.924 3.849 29.405", "Ge 5.773 -0.001 29.405", "Ge 5.774 3.850 29.404", "Ge 1.925 1.925 30.861", "Ge 1.925 5.774 30.861", "Ge 5.775 1.925 30.861", "Ge 5.775 5.774 30.861", "Ge 0.000 1.925 32.319", "Ge 0.000 5.775 32.319", "Ge 3.850 1.925 32.318", "Ge 3.850 5.774 32.319", "Ge -0.001 0.000 33.777", "Ge -0.001 3.850 33.777", "Ge 3.849 0.000 33.776", "Ge 3.848 3.849 33.777", "Ge 1.924 0.001 35.235", "Ge 1.924 3.850 35.235", "Ge 5.774 0.000 35.235", "Ge 5.774 3.850 35.235", "Ge 1.925 1.925 36.694", "Ge 1.924 5.775 36.692", "Ge 5.775 1.925 36.693", "Ge 5.774 5.775 36.693", "Ge 0.000 1.924 38.151", "Ge -0.001 5.775 38.151", "Ge 3.850 1.926 38.151", "Ge 3.849 5.775 38.151", "Ge 0.000 0.000 39.610", "Ge -0.001 3.850 39.609", "Ge 3.849 0.001 39.609", "Ge 3.849 3.851 39.609", "Ge 1.925 0.001 41.067", "Ge 1.924 3.851 41.067", "Ge 5.774 0.000 41.067", "Ge 5.774 3.850 41.067", "Ge 1.924 1.926 42.525", "Ge 1.924 5.775 42.525", "Ge 5.774 1.925 42.525", "Ge 5.774 5.774 42.526", "Ge -0.001 1.926 43.983", "Ge -0.001 5.775 43.983", "Ge 3.849 1.925 43.983", "Ge 3.849 5.775 43.983", "Ge 0.000 0.001 45.441", "Ge 0.000 3.850 45.441", "Ge 3.850 0.000 45.441", "Ge 3.850 3.850 45.442", "Ge 1.925 0.000 46.899", "Ge 1.925 3.849 46.899", "Ge 5.775 0.001 46.899", "Ge 5.775 3.851 46.900", "Ge 1.924 1.925 48.357", "Ge 1.924 5.774 48.357", "Ge 5.773 1.926 48.357", "Ge 5.774 5.776 48.357", "Ge -0.001 1.925 49.815", "Ge 0.000 5.775 49.816", "Ge 3.849 1.925 49.816", "Ge 3.849 5.775 49.815", "Ge 0.000 0.001 51.274", "Ge 0.000 3.850 51.273", "Ge 3.850 0.000 51.273", "Ge 3.850 3.851 51.273", "Ge 1.925 0.001 52.732", "Ge 1.925 3.850 52.731", "Ge 5.775 0.000 52.731", "Ge 5.775 3.850 52.731", "Ge 1.924 1.926 54.187", "Ge 1.924 5.775 54.187", "Ge 5.774 1.925 54.187", "Ge 5.774 5.775 54.187", "Ge -0.001 1.925 55.649", "Ge -0.001 5.775 55.649", "Ge 3.849 1.925 55.649", "Ge 3.849 5.775 55.649"], "doped": ["Si 0.004 0.002 0.696", "Si 0.004 3.851 0.696", "Si 3.854 0.002 0.696", "Si 3.854 3.851 0.696", "Si 1.929 0.002 2.051", "Si 1.929 3.851 2.051", "Si 5.778 0.002 2.051", "Si 5.778 3.851 2.051", "Si 1.929 1.926 3.411", "Si 1.929 5.776 3.411", "Si 5.779 1.926 3.412", "Si 5.779 5.776 3.412", "Si 0.004 1.926 4.771", "Si 0.004 5.776 4.771", "Si 3.854 1.926 4.771", "Si 3.854 5.776 4.771", "Si 0.005 0.002 6.131", "Si 0.005 3.851 6.131", "Si 3.854 0.002 6.131", "Si 3.854 3.851 6.131", "Si 1.929 0.001 7.491", "Si 1.929 3.851 7.491", "Si 5.779 0.001 7.490", "Si 5.779 3.851 7.490", "Si 1.929 1.926 8.851", "Si 1.929 5.776 8.851", "Si 5.779 1.926 8.849", "Si 5.779 5.776 8.849", "Si 0.004 1.926 10.210", "Si 0.004 5.775 10.210", "Si 3.855 1.926 10.210", "Si 3.855 5.775 10.210", "Si 0.003 0.001 11.569", "Si 0.004 3.851 11.569", "Si 3.856 0.001 11.569", "Si 3.855 3.851 11.569", "Si 1.929 0.000 12.925", "Si 1.929 3.850 12.928", "Si 5.779 0.000 12.932", "Si 5.779 3.850 12.930", "Si 1.929 1.924 14.286", "Si 1.929 5.776 14.286", "Si 5.779 1.926 14.292", "Si 5.779 5.774 14.292", "Si 0.008 1.924 15.648", "Si 0.008 5.774 15.648", "Si 3.851 1.924 15.648", "Si 3.851 5.774 15.648", "Si 0.006 -0.001 17.007", "Si 0.009 3.849 17.007", "Si 3.853 -0.001 17.007", "Si 3.850 3.849 17.007", "Si 1.929 -0.001 18.368", "Si 1.930 3.849 18.375", "Si 5.779 -0.001 18.364", "Si 5.780 3.849 18.354", "Si 1.930 1.920 19.733", "Si 1.930 5.778 19.733", "Si 5.779 1.922 19.721", "Si 5.779 5.776 19.720", "Si 0.000 1.925 21.086", "Si 0.000 5.772 21.086", "Si 3.859 1.925 21.086", "Si 3.859 5.772 21.086", "Si -0.099 -0.001 22.408", "Si -0.007 3.848 22.434", "Si 3.958 -0.001 22.408", "Si 3.867 3.848 22.434", "S 1.929 -0.002 23.799", "Si 1.930 3.849 23.758", "Si 5.779 -0.002 23.854", "Si 5.780 3.848 23.808", "Si 1.930 2.036 25.207", "Si 1.930 5.663 25.206", "Si 5.779 1.935 25.181", "Si 5.780 5.762 25.182", "Si 0.005 1.929 26.524", "Si 0.005 5.768 26.524", "Si 3.855 1.929 26.524", "Si 3.854 5.768 26.524", "Ge 0.011 -0.001 27.922", "Ge 0.003 3.849 27.938", "Ge 3.848 -0.001 27.922", "Ge 3.857 3.849 27.938", "Ge 1.930 0.000 29.393", "Ge 1.930 3.849 29.394", "Ge 5.780 -0.001 29.382", "Ge 5.780 3.849 29.414", "Ge 1.929 1.924 30.849", "Ge 1.929 5.775 30.849", "Ge 5.779 1.916 30.852", "Ge 5.779 5.781 30.852", "Ge 0.005 1.921 32.309", "Ge 0.005 5.779 32.309", "Ge 3.853 1.920 32.309", "Ge 3.854 5.779 32.309", "Ge 0.007 0.000 33.772", "Ge 0.003 3.850 33.763", "Ge 3.851 0.000 33.772", "Ge 3.855 3.850 33.763", "Ge 1.929 0.000 35.233", "Ge 1.929 3.850 35.222", "Ge 5.779 0.000 35.226", "Ge 5.779 3.850 35.224", "Ge 1.929 1.928 36.685", "Ge 1.929 5.772 36.686", "Ge 5.779 1.926 36.684", "Ge 5.779 5.774 36.684", "Ge 0.004 1.926 38.143", "Ge 0.003 5.774 38.143", "Ge 3.854 1.926 38.143", "Ge 3.854 5.774 38.144", "Ge 0.004 0.000 39.601", "Ge 0.003 3.850 39.603", "Ge 3.853 0.000 39.601", "Ge 3.854 3.850 39.603", "Ge 1.929 0.001 41.060", "Ge 1.929 3.850 41.061", "Ge 5.778 0.001 41.060", "Ge 5.778 3.850 41.062", "Ge 1.929 1.925 42.519", "Ge 1.929 5.775 42.519", "Ge 5.778 1.925 42.520", "Ge 5.778 5.776 42.520", "Ge 0.004 1.925 43.978", "Ge 0.004 5.776 43.978", "Ge 3.853 1.925 43.978", "Ge 3.853 5.776 43.978", "Ge 0.004 0.001 45.437", "Ge 0.004 3.851 45.436", "Ge 3.853 0.001 45.437", "Ge 3.853 3.851 45.436", "Ge 1.929 0.001 46.896", "Ge 1.929 3.851 46.895", "Ge 5.778 0.001 46.895", "Ge 5.778 3.851 46.895", "Ge 1.928 1.926 48.354", "Ge 1.929 5.776 48.354", "Ge 5.778 1.926 48.354", "Ge 5.778 5.776 48.354", "Ge 0.004 1.926 49.813", "Ge 0.004 5.776 49.813", "Ge 3.853 1.926 49.812", "Ge 3.853 5.776 49.812", "Ge 0.004 0.001 51.271", "Ge 0.004 3.851 51.271", "Ge 3.853 0.001 51.271", "Ge 3.853 3.851 51.271", "Ge 1.929 0.002 52.729", "Ge 1.929 3.851 52.729", "Ge 5.778 0.002 52.729", "Ge 5.778 3.851 52.729", "Ge 1.929 1.926 54.185", "Ge 1.929 5.776 54.185", "Ge 5.778 1.926 54.185", "Ge 5.778 5.776 54.185", "Ge 0.004 1.926 55.647", "Ge 0.004 5.776 55.647", "Ge 3.853 1.926 55.647", "Ge 3.854 5.776 55.647"]}, "notes_on_the_results": {"warnings": ["A form of the main sites' sort that r²SCAN puts up to 0.5 eV lower was set aside, in which an atom beside S bonds to one beside its copy in the next cell. Where such forms were tried in a wider cell of bulk-like Si, they didn't survive."]}, "run_times": ["r²SCAN relaxation in our DFT code, 35 runs (160 to 161 atoms): 106 to 929 s each on 16 vCPUs (AMD EPYC).", "search of the dopant's sites with the learned potential PET-MAD (160 atoms): 293 s on 16 vCPUs (Intel Xeon).", "r²SCAN single point in our DFT code, 20 runs (2 to 160 atoms): 4 to 389 s each on 16 vCPUs (AMD EPYC).", "r²SCAN single point in our DFT code, 13 runs (160 to 320 atoms): 180 to 447 s each on 32 vCPUs (AMD EPYC).", "HSE06 single point in our DFT code, 10 runs (160 atoms): 85 to 319 s each on 32 vCPUs (AMD EPYC).", "HSE06 single point in our DFT code, 2 runs (2 atoms): 7 to 8 s each on 16 vCPUs (AMD EPYC).", "r²SCAN relaxation in our DFT code, 4 runs (320 atoms): 99 to 432 s each on 32 vCPUs (AMD EPYC).", "r²SCAN band edges of a bulk crystal in our DFT code, 4 runs (2 atoms): 4 to 6 s each on 16 vCPUs (AMD EPYC).", "HSE06 band edges of a bulk crystal in our DFT code, 2 runs (2 atoms): 6 to 8 s each on 16 vCPUs (AMD EPYC)."]}